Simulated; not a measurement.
{"formula": "NdN", "space_group": "Fm-3m", "property": "the gap in a hybrid made for molecules, with unscreened exchange at long range", "method": {"name": "a long-range corrected hybrid, starting from the crystal as relaxed in r²SCAN", "program": "dft", "settings": {"hybrid": "CAM-B3LYP"}, "run_in": "CAM-B3LYP", "as_run": ["The DFT code calculated the crystal as relaxed in r²SCAN, with no atom moved, in CAM-B3LYP, which has 19% exact exchange at short range and 65% at long range, with parameters fitted to molecules."], "in_general": "CAM-B3LYP (Yanai et al., 2004) and LC-ωPBE (Vydrov and Scuseria, 2006) lack a crystal's screening. Spin–orbit coupling and zero-point motion are left out. Allowing for those, in our tests CAM-B3LYP's gaps were 1 to 3 eV too wide in semiconductors and main-group oxides, and LC-ωPBE's 4 to 5, reaching 5 and 7 with partly filled d shells. CAM-B3LYP was within about 1 eV in alkali halides and alkaline-earth fluorides. The DFT code gives the levels and the moments. Our own scripts find the band edges, taking levels between the k-mesh's points from a like hybrid of shorter range.", "caveats": ["The 4f electrons of Nd are held in the core, so these bands lack their levels, some of which may really lie inside a gap.", "Our PAW files hold the 4f electrons of Nd in the core, as those of a trivalent ion, so its 4f moments and levels are left out unless a method treats that shell by name."]}, "notes": ["The DFT code calculated the crystal as relaxed in r²SCAN, with no atom moved, in CAM-B3LYP, which has 19% exact exchange at short range and 65% at long range, with parameters fitted to molecules.", "The 4f electrons of Nd are held in the core, so these bands lack their levels, some of which may really lie inside a gap."], "values": {"band_gap_by_CAM-B3LYP_in_eV": 3.22}, "structure": {"cell": {"a": 5.156}, "sites": [["Nd", "4a", 0, 0, 0], ["N", "4b", 0.5, 0.5, 0.5]], "relaxed_in": "r²SCAN", "starting_structure": "a measured one from the Crystallography Open Database"}, "notes_on_the_results": {"notes": ["Band gap (CAM-B3LYP): 3.22 eV, indirect, from Γ to X. The least direct gap is 3.39 eV, at X. r²SCAN's own gap is 0.12 eV, and its least direct gap is 0.22 eV."]}, "run_times": {"this_calculation": ["CAM-B3LYP single point (2 atoms, 432 k-points): 7 s on 16 vCPUs (AMD EPYC).", "The DFT code, double-range-separated hybrid single point with band energies (2 atoms, 432 k-points, bands at 1 k-point): 15 s on 16 vCPUs (AMD EPYC).", "Together these used 5.9 vCPU-minutes."]}}